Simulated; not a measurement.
{"material": "amorphous Sb₅₅Ge₁₃Te₃₂", "family": "selector and phase-change alloys", "design": {"base": "Sb", "second": "Te", "second_percent": 32, "third": "Ge", "third_percent": 13, "fourth": null, "fourth_percent": 0}, "nominal_atomic_percent": {"Ge": 13.0, "Sb": 55.0, "Te": 32.0}, "method": "One cell of this glass, which learned potentials quenched from the melt and DFT then relaxed. One cell's values scatter about the glass's. The melts were cooled under a load, which was chosen to bring six trial glasses near their measured densities. So fast a quench leaves more disorder than a real glass has, and the composition may really crystallise or unmix. VASP then calculated the cells in r²SCAN+rVV10 at one k-point, without spin. A cell counts as relaxed if no force is over 0.15 eV/Å. A learned potential proposes how the ions follow a strain or a field, and directions in which it slides are pinned. That can leave one cell's modulus a fifth too high. The moduli are Voigt's averages, an upper bound. Neighbours are counted within 0.4 Å of the sum of their covalent radii but not across four-membered rings, and their means are over the atoms. The mean bond length averages each kind of bond's median. The formation energy is from the elements' crystals and molecules, whose runs had their own cutoff and k-meshes, with no correction. The electrons' responses are plain r²SCAN's. The spectrum is of independent electrons on a finer mesh, with the empty bands raised by HSE06's shift. Tauc's line is fitted where α is 100,000 to 400,000 per cm. The index is at 1550 nm, from that spectrum alone. The index leaves out the defects' absorption, below the Tauc gap or under 0.25 eV in r²SCAN. A nearly gapless cell's index can be a fifth from the others'.", "check_against_measurements": {"summary": "Against measurements on chalcogenide films and glasses, this method's mean error, and its root-mean-square error in a change, were: density 3% low and 4% (32 cases, and 1 with no value); Young's modulus 14% low and 20% (32 cases); index 7% high and 11% (18 cases); dielectric constant κ 4% high and 24% (8 cases, and 2 with no value); Tauc gap 22% low and 29% (27 cases). Over amorphous materials of all sorts, they were 1% high and 2% for 50 bond lengths, and 1% high and 13% for 53 coordination numbers. Between like materials the Tauc gap did no better than predicting no change. There were too few cases to judge dielectric constant κ. No formation energy or thermal conductivity was compared.", "properties": {"density": {"bar": "met", "least_change_taken_as_resolved": "10%"}, "Young's modulus": {"bar": "missed, with an error in a change of 20%, against a bar of 13% and 44% for predicting no change", "least_change_taken_as_resolved": "22%"}, "refractive index": {"bar": "missed, with an error in a change of 11%, against a bar of 3.5% and 22% for predicting no change", "least_change_taken_as_resolved": "13%"}, "mean bond length": {"bar": "missed, with an error in a change of 2.7% among films, against a bar of 2% and 22% for predicting no change", "least_change_taken_as_resolved": "4%"}, "mean coordination number": {"bar": "missed, with an error in a change of 13% (15% among films), against a bar of 10% and 69% for predicting no change", "least_change_taken_as_resolved": "17%"}}, "failed": {"Tauc gap, between like materials": "an error in a change of 29%, against a bar of 9% and 24% for predicting no change"}}, "atoms_in_the_cell": {"Ge": 13, "Sb": 56, "Te": 33}, "density_g_per_cm3": 5.879, "youngs_modulus_gpa": 27.524, "mean_coordination": 2.941, "mean_bond_length_angstrom": 2.823, "formation_energy_ev_per_atom": 0.074, "refractive_index": 5.636, "tauc_gap_ev": 0.435, "bulk_modulus_gpa": 20.796, "shear_modulus_gpa": 10.756, "hse06_gap_between_levels_at_gamma_ev": 0.511, "failures": ["It gave no response to a field. Its Born charges missed their sum rule by over 0.1 e an atom, as a stalled run's can, and it is left out."], "structure_from_the_learned_potential": {"cubic_cell_side_angstrom": 14.725, "positions_angstrom": {"Ge": [[3.011, 6.076, 3.431], [2.668, 13.191, 4.738], [4.781, 11.943, 4.903], [7.018, 3.232, 9.946], [0.728, 0.962, 7.329], [1.327, 4.625, 4.468], [3.306, 0.801, 4.26], [2.76, 9.586, 11.28], [5.634, 4.862, 8.778], [4.693, 3.191, 7.184], [0.412, 5.984, 6.308], [1.379, 13.396, 6.782], [13.782, 8.004, 6.749]], "Sb": [[2.228, 9.311, 0.691], [0.842, 12.348, 3.013], [0.234, 1.314, 13.62], [6.784, 6.731, 2.255], [2.67, 6.961, 7.297], [7.591, 0.877, 1.49], [10.104, 10.582, 6.241], [6.639, 12.906, 3.309], [1.098, 10.709, 9.52], [10.967, 7.345, 9.263], [10.347, 3.538, 13.267], [14.587, 10.038, 5.289], [7.686, 9.093, 5.487], [1.075, 6.47, 9.866], [5.561, 0.73, 7.992], [6.175, 3.893, 1.741], [14.691, 12.07, 11.906], [5.797, 3.968, 4.852], [7.878, 12.648, 12.836], [8.174, 1.699, 13.484], [2.443, 9.728, 6.549], [14.603, 4.367, 8.337], [11.865, 6.587, 12.865], [2.056, 13.982, 12.475], [2.325, 2.653, 5.985], [13.862, 12.029, 7.284], [10.852, 10.992, 9.413], [4.375, 6.015, 10.816], [11.544, 14.303, 2.04], [10.383, 3.845, 2.208], [13.782, 1.775, 11.044], [9.467, 13.57, 9.236], [13.282, 9.115, 12.68], [5.275, 1.417, 10.892], [11.959, 8.868, 2.607], [13.811, 8.468, 9.415], [13.032, 13.716, 10.285], [8.55, 8.591, 11.996], [8.457, 4.27, 5.866], [14.53, 3.377, 2.684], [10.933, 2.103, 10.846], [4.893, 12.109, 1.113], [1.557, 0.61, 9.83], [3.579, 4.959, 1.116], [0.325, 5.597, 0.84], [2.373, 13.509, 0.851], [13.792, 10.093, 0.681], [12.294, 13.875, 5.664], [6.566, 5.96, 12.692], [5.819, 3.335, 13.6], [9.759, 9.812, 0.974], [1.938, 3.554, 12.919], [0.994, 7.679, 2.748], [2.949, 3.055, 10.233], [6.208, 11.176, 7.041], [5.16, 6.814, 4.805]], "Te": [[9.168, 13.263, 0.906], [4.872, 8.649, 10.02], [8.475, 9.523, 9.009], [9.159, 6.273, 3.801], [3.159, 13.111, 8.685], [1.419, 7.933, 12.993], [8.319, 13.006, 6.427], [4.559, 7.486, 0.136], [12.378, 4.494, 4.099], [11.209, 7.659, 6.416], [14.151, 4.765, 12.068], [12.088, 1.998, 0.496], [10.593, 10.612, 12.372], [10.791, 14.212, 12.045], [7.479, 6.32, 7.686], [8.208, 1.947, 8.017], [6.89, 12.944, 10.152], [8.738, 4.927, 11.055], [9.221, 7.228, 14.591], [11.792, 4.651, 8.818], [2.915, 1.433, 1.737], [7.425, 9.901, 2.765], [13.112, 12.775, 0.084], [3.78, 9.748, 3.886], [12.302, 6.21, 0.907], [9.377, 1.661, 3.733], [11.361, 11.506, 3.796], [12.938, 1.482, 7.261], [5.667, 14.137, 13.992], [5.866, 0.72, 4.651], [3.86, 11.558, 12.506], [14.302, 0.059, 3.822], [6.696, 10.101, 13.53]]}}, "structure_relaxed_by_dft": {"cubic_cell_side_angstrom": 15.011, "positions_angstrom": {"Ge": [[2.984, 6.016, 3.544], [2.789, 13.463, 4.787], [4.893, 12.144, 4.848], [6.9, 3.654, 9.994], [0.792, 0.991, 7.362], [1.265, 4.569, 4.634], [3.537, 0.781, 4.382], [2.446, 9.67, 11.69], [5.426, 5.396, 8.81], [4.649, 3.298, 7.57], [0.378, 6.016, 6.512], [1.51, 13.69, 6.858], [14.04, 8.125, 6.904]], "Sb": [[2.053, 9.336, 0.859], [0.939, 12.675, 3.014], [0.333, 0.554, 13.782], [6.82, 6.772, 2.33], [2.708, 7.072, 7.353], [7.708, 0.886, 1.259], [10.274, 10.868, 6.313], [6.728, 13.223, 3.241], [0.897, 10.724, 9.701], [10.486, 7.503, 8.912], [10.623, 3.706, 13.413], [14.954, 10.125, 5.34], [7.902, 9.293, 5.483], [1.326, 6.775, 9.948], [5.785, 0.808, 8.165], [6.119, 3.966, 1.784], [14.639, 12.214, 11.834], [5.969, 4.008, 5.267], [8.03, 12.931, 12.977], [8.395, 1.909, 13.618], [2.546, 9.904, 6.543], [0.083, 4.487, 8.73], [12.35, 6.478, 12.833], [1.976, 13.826, 12.147], [2.481, 2.614, 6.06], [14.313, 12.225, 7.322], [11.12, 11.287, 9.81], [4.416, 6.139, 11.287], [11.628, 14.988, 2.025], [10.662, 4.113, 2.066], [14.13, 1.795, 11.381], [9.698, 13.833, 9.456], [13.554, 9.101, 12.88], [5.568, 1.515, 11.003], [12.214, 9.035, 2.695], [14.047, 8.51, 9.625], [13.163, 14.119, 10.241], [8.873, 8.835, 12.607], [8.686, 4.463, 6.127], [14.765, 3.364, 2.729], [11.344, 2.41, 10.883], [4.9, 12.565, 1.081], [1.535, 0.721, 9.91], [3.54, 5.091, 1.091], [0.24, 5.632, 0.882], [2.388, 14.046, 0.918], [13.957, 10.184, 0.632], [12.716, 14.11, 5.737], [6.736, 6.221, 13.001], [6.056, 3.581, 13.924], [10.0, 10.109, 1.209], [2.17, 2.753, 13.53], [0.937, 7.651, 2.984], [3.082, 2.946, 10.777], [6.343, 11.364, 6.971], [5.212, 6.775, 4.86]], "Te": [[9.458, 13.674, 0.806], [4.722, 8.855, 10.622], [8.766, 9.85, 9.21], [9.286, 6.272, 3.739], [3.365, 13.663, 8.711], [1.265, 7.893, 13.428], [8.45, 13.216, 6.479], [4.488, 7.704, 0.369], [12.582, 4.479, 4.094], [11.497, 7.86, 6.265], [14.807, 4.366, 12.932], [12.443, 2.123, 0.293], [10.824, 10.999, 12.705], [10.951, 14.612, 12.04], [7.931, 6.572, 7.865], [8.369, 2.212, 8.308], [7.133, 12.971, 10.264], [8.781, 5.087, 11.305], [9.356, 7.581, 0.09], [12.441, 5.023, 9.493], [3.063, 1.583, 1.938], [7.589, 10.072, 2.779], [13.45, 12.887, 0.333], [3.778, 9.948, 3.913], [12.526, 6.466, 0.679], [9.588, 1.76, 3.441], [11.573, 11.671, 3.854], [13.283, 1.532, 7.186], [5.764, 14.423, 14.136], [6.087, 0.665, 4.748], [3.148, 11.454, 13.467], [14.66, 0.045, 3.888], [6.935, 10.471, 13.898]]}}, "run_times": ["melt and quench on a learned NEP in LAMMPS, and an anneal on PET-MAD-S 1.6, 6 runs (98 to 102 atoms): 704 to 917 s each on 4 vCPUs (Intel Xeon).", "r²SCAN+rVV10 relaxation in VASP, 6 runs (98 to 102 atoms): 1,059 to 2,890 s each on 16 vCPUs (AMD EPYC, Intel Xeon).", "r²SCAN response to a field in VASP, with no result, 3 runs: 97 to 13,201 s each on 16 vCPUs (AMD EPYC).", "r²SCAN+rVV10 elastic constants in VASP, 6 runs (98 to 102 atoms): 970 to 1,666 s each on 16 vCPUs (AMD EPYC, Intel Xeon).", "HSE06 levels in VASP, 4 runs (98 to 102 atoms): 93 to 303 s each on 16 vCPUs (AMD EPYC, Intel Xeon).", "r²SCAN optical spectrum in VASP, 4 runs (98 to 102 atoms): 557 to 725 s each on 16 vCPUs (AMD EPYC, Intel Xeon).", "r²SCAN response to a field in VASP (102 atoms): 8,671 s on 16 vCPUs (AMD EPYC)."]}